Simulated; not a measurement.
{"formula": "Cs2PtC2", "space_group": "P-3m1", "property": "point defect", "of": {"defect": "interstitial H"}, "method": {"name": "DD-RSH-CAM supercell at one k-point, with the atoms held where r²SCAN left them after a search in PBEsol, and corrected for its size", "program": "VASP 6.6.1, with our DFT code for the band gap and the permittivities, and pydefect 0.10.1 for the correction", "known_error": "Hydrogen's levels were 0.13 eV from measured ones on average in eight semiconductors."}, "notes": ["Charges from +1 to −1 were calculated, in a supercell of 50 atoms whose images lie 11.4 Å apart. There, at one mean-value k-point, away from Γ, VASP relaxed eight defect structures with PBEsol, and then, with r²SCAN, the best at each charge that the defect held. A relaxation stops, often at its first step in the second functional, once it is predicted to gain under 4 meV more in the first or 8 meV in the second, and that gain is counted. One that runs out of steps may have up to 50 meV left. The size correction (after Kumagai and Oba) uses a static permittivity of 7 to 27 by axis.", "Only its likeliest places were calculated, so a lower one may have been missed. Only the nearest neighbours are listed, so longer bonds may be left out.", "The remaining notes are on the crystal's structure and ground state.", "In an intermetallic compound, boride, carbide or silicide of a transition metal, the gap in r²SCAN can be too wide as well as too narrow.", "With spin–orbit coupling a gap in r²SCAN is usually too narrow, so it needn't be nearer the real one than the gap without."], "values": {"host_band_gap_eV": 2.55, "stable_charges": [1, 0, -1], "transition_levels": [{"charges": "+1/0", "above_valence_band_eV": 0.89, "below_conduction_band_eV": 1.66}, {"charges": "0/-1", "above_valence_band_eV": 1.73, "below_conduction_band_eV": 0.82}]}, "structure": {"cell": {"a": 5.69, "c": 5.216}, "sites": [["Cs", "2d", "1/3", "2/3", 0.2757], ["Pt", "1a", 0, 0, 0], ["C", "2c", 0, 0, 0.3786]], "relaxed_in": "r²SCAN", "starting_structure": "a measured one from the Crystallography Open Database"}, "ground_state": {"method": "r²SCAN", "program": "our DFT code", "energy_above_hull_meV_per_atom": 0, "magnetic_order": "none"}, "notes_on_the_results": {"notes": ["VASP then ran DD-RSH-CAM on three of the defect's structures and on the perfect cell, with the atoms held. Those are the states that were stable in r²SCAN or might become so, and the hybrid hasn't tested any other charge. The valence-band top is the perfect cell's highest level, moved by r²SCAN's step from its k-point to the true top, and the gap of 2.6 eV is DD-RSH-CAM's by our DFT code. These values leave out spin–orbit coupling, which narrows the ground state's gap by 0.41 eV. DD-RSH-CAM's share of exact exchange falls from 100% at short range to 16% at long range, which is the inverse of the crystal's electronic permittivity, and is half way between at 0.4 Å. Where a band edge is made of d levels whose shell isn't full, DD-RSH-CAM's gap can be far too wide: by 1 to 3 eV in the monoxides from MnO to NiO (Liu et al., 2020, J. Phys.: Condens. Matter 32, 015502). In our tests it is 0.7 eV too wide in TiO₂, whose shell is empty, and in LiCoO₂, whose cobalt has no moment, it is 6.5 eV where HSE06 gives 4.2.", "As the Fermi level rises through the gap, the defect's charge goes from +1 to 0, then −1. (+1/0) lies 0.89 eV above the valence-band top and 1.66 eV below the conduction-band bottom. (0/−1) lies 1.73 eV above the valence-band top and 0.82 eV below the conduction-band bottom.", "Counting from the valence-band top, the study from r²SCAN's energies, in HSE06's gap of 1.9 eV, has (+1/0) at 0.50 eV; (0/−1) at 1.32 eV. That puts (+1/0) 1.43 eV and (0/−1) 0.61 eV below HSE06's conduction-band bottom.", "At a charge of +1, it has 1 C at 1.22 Å. At a charge of 0, with one unpaired electron and 55% of the atoms' spin on one Pt, it has 1 Pt at 1.65 Å. At a charge of −1, it has 5 Cs at 2.75 to 2.99 Å."]}, "run_times": {"this_property": ["Our DFT code, r²SCAN DFPT permittivity and Born charges with their ground state (5 atoms, 180 k-points, 9×9×9 k-mesh for the density and further k-points of its own for the field's response): 22 s on 16 vCPUs (AMD EPYC).", "Our DFT code, RPA@r²SCAN dielectric matrix at one q-point with its ground state (5 atoms, 9 k-points, 1,312 empty bands, 150 eV screening cutoff): 35 s on 16 vCPUs (Intel Xeon).", "Our DFT code, DD-RSH-CAM single point (5 atoms, 5×5×5 k-mesh): 26 s on 16 vCPUs (Intel Xeon).", "Our DFT code, DD-RSH-CAM's screened stand-in single point with band energies (5 atoms, 5×5×5 k-mesh, bands at 8 k-points): 52 s on 16 vCPUs (Intel Xeon).", "Our DFT code, r²SCAN single point, 2 runs (5 atoms): 7 s (80 k-points) and 7 s (336 k-points) on 4 vCPUs (AMD EPYC).", "Our DFT code, HSE06 single point with band energies (5 atoms, 5×5×5 k-mesh, bands at 8 k-points): 74 s on 16 vCPUs (Intel Xeon).", "Our DFT code, r²SCAN single point with band energies (5 atoms, 150 k-points, bands at 4 k-points): 7 s on 4 vCPUs (Intel Xeon).", "Our DFT code, r²SCAN DFPT Γ-point phonons, permittivity and Born charges with their ground state (5 atoms, 180 k-points, 9×9×9 k-mesh for the density and further k-points of its own for the field's response): 30 s on 16 vCPUs (AMD EPYC).", "Our DFT code, r²SCAN DFPT Γ-point phonons with their ground state (5 atoms, 750 k-points): 24 s on 16 vCPUs (AMD EPYC).", "pydefect, finite-size charge corrections, 10 runs: 2 to 4 s each on 4 vCPUs, summing to 27 s.", "Its runs, timed or not, include those on the perfect crystal, and the semilocal search for the defect's structures."]}}